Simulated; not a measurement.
{"formula": "C6H8KNO4", "space_group": "C2/c", "property": "spin–orbit splittings at the band edges", "method": {"name": "r²SCAN with spin–orbit coupling", "program": "dft", "known_error": "In our tests on 11 semiconductors with no atom heavier than tellurium, r²SCAN's split-off energies were typically 5% under the measured ones (in Carrier and Wei, arXiv:cond-mat/0403409), while its gaps are usually too narrow, and its spin splittings have had only one test against measurement (Sakano et al., arXiv:1205.3005)."}, "notes": ["The bands, and so the gap, were made self-consistent with spin–orbit coupling, with no atom moved.", "The crystal has an inversion, which with time reversal keeps every level twofold, so no band's spins are split.", "Coordinates of k are in the reciprocal axes of the conventional cell.", "The remaining notes are on the crystal's structure and ground state.", "The gap in r²SCAN+rVV10 is typically 20 to 30% too narrow, by our tests."], "values": {"r²SCAN_gap_without_the_coupling_eV": 3.24, "r²SCAN_gap_with_the_coupling_eV": 3.24, "valence_top_at": "zone-boundary point k = (1, 0, 0)", "conduction_bottom_at": "near k = (0.78, 0.44, 0)", "valence_spin_splitting_meV": 0, "valence_spin_splitting_coefficient_α_eV_Å": 0, "conduction_spin_splitting_meV": 0, "conduction_spin_splitting_coefficient_α_eV_Å": 0}, "structure": {"cell": {"a": 23.589, "b": 5.223, "c": 14.166, "beta": 114.64}, "sites": [["K", "8f", 0.2304, 0.0747, 0.3882], ["C", "8f", 0.047, 0.4281, 0.9188], ["C", "8f", 0.0651, 0.1077, 0.157], ["C", "8f", 0.1133, 0.0942, 0.673], ["C", "8f", 0.1246, 0.2705, 0.5133], ["C", "8f", 0.1283, 0.2726, 0.7469], ["C", "8f", 0.1441, 0.0978, 0.6005], ["O", "8f", 0.0711, 0.3907, 0.502], ["O", "8f", 0.1492, 0.3137, 0.4537], ["O", "8f", 0.2031, 0.2368, 0.1903], ["O", "8f", 0.2212, 0.0834, 0.0622], ["N", "8f", 0.1902, 0.0752, 0.117], ["H", "8f", 0.0022, 0.369, 0.9157], ["H", "8f", 0.0253, 0.0828, 0.0818], ["H", "8f", 0.0415, 0.4832, 0.3457], ["H", "8f", 0.0481, 0.1, 0.218], ["H", "8f", 0.0786, 0.2647, 0.9348], ["H", "8f", 0.0838, 0.2986, 0.1565], ["H", "8f", 0.1065, 0.2779, 0.8008], ["H", "8f", 0.1631, 0.4168, 0.7557]], "relaxed_in": "r²SCAN+rVV10", "starting_structure": "a measured one from the Crystallography Open Database"}, "ground_state": {"method": "r²SCAN+rVV10", "program": "dft", "energy_above_hull_meV_per_atom": 360, "magnetic_order": "none"}, "notes_on_the_results": {"notes": ["Without the coupling, neither edge is a threefold level that lies clear of the other bands, so no split-off energy is given."]}, "run_times": {"this_property": ["r²SCAN single point, 2 runs (80 atoms): 10 s (20 k-points) and 17 s (60 k-points) on 16 vCPUs (AMD EPYC).", "r²SCAN single point with band energies, 2 runs (80 atoms, 20 k-points): 37 s (bands at 44 k-points) and 53 s (bands at 59 k-points) on 16 vCPUs (AMD EPYC).", "r²SCAN+SOC single point with band energies (80 atoms, 20 k-points, with a search for the band edges over many further k-points): 62 s on 16 vCPUs (AMD EPYC).", "Together these used 48 vCPU-minutes."]}}